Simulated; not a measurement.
{"formula": "Mg6Zn5Sn", "space_group": "Immm", "property": "optical response and colour of a metal", "method": {"name": "r²SCAN", "program": "dft", "known_error": "In our tests on 21 metals, its reflectance near 633 nm missed the measured one by 4 percentage points in the median, but by 19 to 28 in copper, TiN and AuAl₂, and in an earlier test by 38 in VN."}, "notes": ["The spectrum is that of independent particles, without local fields or spin–orbit coupling. The free electrons' damping isn't calculated, but taken as 0.1 eV. The transitions between bands are smeared by 0.1 eV, and their lifetimes, which would smooth peaks and dips, are left out.", "A reflectance is a flat surface's at normal incidence, and the colour is that of its mirror reflection in daylight. They and ε are means over polarisations. The film is free-standing and has that mean ε, and the sunlight is AM1.5G. The sphere is far smaller than the wavelength, and a value for a range is a mean over photon energy. The dip is the lowest clear local minimum from 390 to 750 nm, and its place is only rough.", "The lowest plasmon is taken as the first energy at which ε₁ rises through zero with an ε₂ under 2, or under 5 if that zero is sharp. The strongest peak of energy loss can lie far higher. Over 8 eV ε₁ often grazes zero, so the plasmon can be many eV wide, and another zero could have counted. Its energy hasn't been tested against measurement."], "values": {"unscreened_plasma_energy_of_free_electrons_eV": 8.1, "least_unscreened_plasma_energy_over_polarisations_eV": 7.68, "polarisation_of_plasmon_and_onset": "none, as they are those of the mean ε", "lowest_plasmon_eV": 12.09, "interband_onset_eV": null, "reflectance_percent": {"450 nm": 81, "550 nm": 77, "633 nm": 74, "650 nm": 72}, "permittivity_at_633_nm": {"ε1": -20, "ε2": 23}, "dip_in_reflectance": {"wavelength_nm": 660, "reflectance_percent": 72}, "interband_ε2": {"0.5 eV": 143, "0.75 eV": 45, "1 eV": 24, "1.25 eV": 18, "1.5 eV": 18, "2 eV": 22, "3 eV": 7.8, "5 eV": 1.7}, "plasmonic_quality_−ε1/ε2_at_633_nm": 0.85, "colour_CIELAB": {"L*": 90, "a*": -1, "b*": -3, "C*": 4}, "sunlight_absorbed_by_an_opaque_piece_percent": 16, "daylight_through_a_10_nm_film_percent": 15, "width_of_hyperbolic_range_eV": 0.0, "absorption_of_a_small_sphere_in_water_um2_per_um3": {"400 to 700 nm": 7.6, "700 to 1350 nm": 1.8}, "mean_interband_ε2_from_800_to_2500_nm": 38}, "structure": {"cell": {"a": 4.215, "b": 8.164, "c": 12.838}, "sites": [["Mg", "4g", 0, 0.2275, 0], ["Mg", "8l", 0, 0.2608, 0.3313], ["Zn", "2b", 0, 0.5, 0.5], ["Zn", "4i", 0, 0, 0.1733], ["Zn", "4j", 0.5, 0, 0.3307], ["Sn", "2c", 0.5, 0.5, 0]], "relaxed_in": "r²SCAN", "starting_structure": "a calculated one from the Alexandria database"}, "ground_state": {"method": "r²SCAN", "program": "dft", "energy_above_hull_meV_per_atom": 118, "magnetic_order": "none"}, "notes_on_the_results": {"notes": ["The free electrons' plasma energy is 8.10 eV (8.1 along a, 8.5 along b and 7.7 along c). With the transitions between bands, the lowest plasmon lies at 12.09 eV, where the mean ε₁ rises through zero and ε₂, with the free electrons' part, is 0.31.", "Up to 8 eV, the mean ε₂ of the transitions between bands has a local peak of 22 at 2.0 eV. It is already over 1 at 0.3 eV, the lowest energy that is looked at, so no onset is given. A clear window, in which it stays under 1 just above the plasmon, is looked for only where the plasmon lies under 5 eV.", "At 633 nm, by axis, ε is −25 + 24i along a, −8.2 + 23i along b and −26 + 23i along c. Depending on the polarisation, it reflects 78% along a, 64% along b and 79% along c, a contrast of 16 points by the unrounded values.", "Between 0.5 and 5 eV, a small sphere of it in water absorbs with its most prominent peak at 1.83 eV, where its cross-section for each volume is 7.2 μm² per μm³ and ε is −9.0 + 14i for the polarisation that absorbs most. By 5 eV that cross-section has risen further, to 112. The sphere's plasmon needs ε₁ near −3.5 and a small ε₂."]}, "run_times": {"this_property": ["r²SCAN single point with independent-particle optics (12 atoms, 300 k-points, 150-point k-mesh for the optics, 136 bands, k·p interpolation between the k-points): 1.8 min on 4 vCPUs (AMD EPYC)."]}}